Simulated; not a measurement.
{"formula": "HfBe2", "space_group": "P6/mmm", "property": "electric field gradients and quadrupole couplings", "method": {"name": "r²SCAN", "program": "dft", "known_error": "In our tests on 74 crystals, 83 quadrupole couplings of various elements lay typically 10% from the measured ones, and within 25% four times in five, though small ones can be far off."}, "notes": ["The gradients are for atoms at rest. Vzz is the tensor's principal value of largest size. A coupling is the size of eQVzz/h, for the isotope's tabulated quadrupole moment Q (Stone, IAEA, INDC(NDS)-0833, 2021).", "Spin–orbit coupling is left out, which can move the gradients at and beside Hf. In our tests it moved some heavy elements' by next to nothing, and Bi's in Bi₂Se₃ by over half."], "caution": "Some of these results are doubtful; see the notes after them.", "values": {"sites": {"Hf": {"Vzz_1e21_V_per_m2": -25.6, "asymmetry": 0.0, "isotope": "177Hf", "quadrupole_coupling_size_MHz": 2082, "highest_NQR_line_MHz": 446}, "Be": {"Vzz_1e21_V_per_m2": 0.43, "asymmetry": 0.0, "Vzz_axis": "along c", "isotope": "9Be", "quadrupole_coupling_size_MHz": 0.55, "highest_NQR_line_MHz": 0.275}}}, "structure": {"cell": {"a": 3.778, "c": 3.17}, "sites": [["Hf", "1a", 0, 0, 0], ["Be", "2d", "1/3", "2/3", 0.5]], "relaxed_in": "r²SCAN", "starting_structure": "a calculated one from the Materials Project"}, "ground_state": {"method": "r²SCAN", "program": "dft", "energy_above_hull_meV_per_atom": 3, "magnetic_order": "none"}, "notes_on_the_results": {"notes": ["At Hf, a coarser mesh of k-points may change the gradient by up to a quarter, or by 0.04 × 10²¹ V/m² where it is small."]}, "run_times": {"this_property": ["r²SCAN single point with electric field gradients (3 atoms, 31,500 k-points): 8 s on 16 vCPUs (AMD EPYC).", "r²SCAN single point with electric field gradients (3 atoms, 12,584 k-points): 10 s on 4 vCPUs (AMD EPYC).", "Together these used 2.8 vCPU-minutes."]}}